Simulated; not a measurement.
{"formula": "Ga7AlP8", "space_group": "F-43m", "property": "barrier to an ion's migration", "of": {"ion": "Al", "charge": 3, "mechanism": "interstitial", "path": "the easiest"}, "method": {"name": "r²SCAN in a supercell, on paths from nudged elastic bands in the learned potential PET-MAD", "program": "The DFT code, with UPET 0.3.1 and ASE 3.30 for the paths", "known_error": "For insulators' own interstitials we have compared only four barriers with measurements, and plain r²SCAN was 0.2 to 0.4 eV too low for F in three fluorites, and 0.06 for Ag in AgBr; the highest of those barriers is about 1.0 eV."}, "notes": ["The barrier is the least energy, above the lowest form of one isolated interstitial, at which the hops that were found join into an endless path. The energy to make the interstitial, its binding to other defects, and zero-point motion are left out.", "The supercell has 64 atoms and repeats every 10.9 Å, with the crystal's lattice held. The interstitial is made by adding Al³⁺, against a uniform background charge, so no polaron goes with it. A real interstitial may take a lower charge than that.", "The potential's own values, the hops' lengths and the size corrections come from structures that the learned potential PET-MAD relaxed and DFT didn't. The potential was trained on r²SCAN, and has no notion of charge.", "Each energy has its own size correction, for the strain between the defect and its periodic copies, which the potential finds in a cell of 256 atoms.", "DFT starts each form from the potential's structure, and can relax it into another, so two forms with one energy in DFT may have become the same.", "The search follows a limited number of forms and hops, and can miss a lower path.", "Fixed settings of the search for hops, unless a run says otherwise: BFGS relaxes the defect's forms to 0.015 eV/Å or for 150 steps, whichever comes first. A band starts with 5 to 9 images between its ends, and has springs of 1 eV/Å² and the improved tangent. FIRE moves it to 0.3 eV/Å or for 25 steps, and then, with its top image climbing and looser limits for the others, to 0.04 eV/Å or for 80 steps. A band that passes a resting place is split there. A top image that hasn't settled is then moved on its own, by BFGS. A hop is given up if its ends relax to other places, if over 0.12 eV/Å is left on its top image, or if an atom jumps over 2.2 Å between images. In a larger cell BFGS relaxes each form and saddle to 0.01 eV/Å or for 110 steps, with a saddle kept from moving along its band. Any band still running 120 minutes into the search is stopped, and so is any relaxation at 180 minutes.", "Fixed settings of DFT's correction of a hop: it takes up to 10 quasi-Newton steps, which start from the potential's force constants and move no atom over 0.2 Å. They end once the next is predicted to change the energy by under 0.02 eV, or 0.06 after the last that is allowed, and that change is added. A saddle whose first forces reach 0.15 eV/Å (rms) is also tested by a step off it, if any step is left.", "The remaining notes are on the crystal's structure and ground state.", "The gap in r²SCAN is typically 20 to 30% too narrow, by our tests."], "values": {"barrier_eV": 1.23, "path_crosses_the_crystal": "in all three directions", "hops_calculated_in_DFT": [{"between": "form A and form D", "length_Å": 2.23, "direction": "along ⟨111⟩", "saddle_above_the_lowest_form_eV": 1.19}, {"between": "form B and form D", "length_Å": 2.41, "direction": "along ⟨111⟩", "saddle_above_the_lowest_form_eV": 1.23}], "energy_above_the_lowest_form_eV": {"form B": 0.0, "form A": 0.01, "form C": 0.02}, "neighbours_of_the_moving_ion": {"at_the_limiting_saddle": "3 P at 2.31 to 2.34 Å and 2 Ga at 2.56 Å", "nearest_other_atom_there": "Al at 2.60 Å", "nearest_P_there_had_they_not_moved": "2.27 to 2.34 Å"}, "size_correction_in_the_barrier_eV": 0.02, "by_the_learned_potential_alone": {"barrier_eV": 1.23, "energies_along_the_limiting_hop_without_size_correction_eV": [0.01, 0.3, 0.91, 1.2, 1.06, 0.74, 0.63], "limiting_hop_bows_by_Å": 0.0}}, "structure": {"cell": {"a": 10.912}, "sites": [["Ga", "4a", 0, 0, 0], ["Ga", "24g", 0.0001, 0.25, 0.25], ["Al", "4b", 0.5, 0.5, 0.5], ["P", "16e", 0.375, 0.375, 0.375], ["P", "16e", 0.875, 0.875, 0.875]], "relaxed_in": "r²SCAN", "starting_structure": "an ordered model of a disordered alloy, made by putting other elements into a structure from the Materials Project or the Crystallography Open Database and relaxing it with the learned potential PET-OMat"}, "ground_state": {"method": "r²SCAN", "program": "dft", "energy_above_hull_meV_per_atom": 2, "magnetic_order": "none"}, "notes_on_the_results": {"notes": ["As the potential relaxes it, without DFT, the interstitial can rest in several forms. Form A is at (0.25, 0.25, 0.75), with 4 P at 2.38 Å and 6 Ga at 2.88 Å. Form B, which is 0.01 eV higher, is at (0.25, 0.00, 0.00), with 4 P at 2.38 Å and 5 Ga at 2.87 Å. Form C, which is 0.12 eV higher, is at (0.25, 0.75, 0.75), with 4 P at 2.36 Å and 6 Ga at 2.90 Å. Form D, which is 0.71 eV higher, is at (0.13, 0.13, 0.63), with 3 Ga at 2.57 Å and 6 P at 2.65 to 2.80 Å.", "For 1 of the other forms, DFT's energy is that of a structure which the potential relaxed and DFT didn't, since DFT's forces on it were already small.", "On the potential's interstitial and saddle, r²SCAN found forces of 0.14 eV/Å (rms). Relaxing them in r²SCAN moved atoms by up to 0.20 Å. That took 1 step for the interstitial and 1 step for the saddle.", "In the supercell the potential has 1.20 eV for the saddle that limits its own easiest path, and on the same structures, with no atom moved, a second potential, PET-OMat, has 1.15 eV."]}, "run_times": {"this_property": ["The learned potential PET-MAD, relaxations and nudged elastic bands for an interstitial's hops (65 atoms, at least 2 paths, minima and saddles relaxed again with 257 atoms): 3.2 min on 16 vCPUs (AMD EPYC).", "The learned potential PET-MAD, finite-difference Hessian to precondition DFT's steps, 5 runs (65 atoms): 49 to 54 s each on 4 vCPUs (AMD EPYC), summing to 4.3 min.", "r²SCAN single point, 10 runs (65 atoms, 1 k-point, charged cell): 14 to 29 s each on 4 vCPUs (AMD EPYC), summing to 3.6 min.", "Together these used 83 vCPU-minutes."]}}